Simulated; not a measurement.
{"material": "Sn in Ag", "family": "solutes and stacking faults in silver and gold", "design": {"metal": "Ag", "solute": "Sn"}, "subject": "A solute's effect on the intrinsic stacking fault of an fcc metal", "method": "The DFT code: r²SCAN with PAW at 420 eV and Gaussian smearing of 0.2 eV, extrapolated to none. Periodic stacks of six close-packed layers of four atoms, with and without an intrinsic fault, have their atoms relaxed in a fixed cell, on a mesh of 15×15×5 k-points, or 17×17×6 in Cu. A solute's volume comes from the stress in a cube of 108 atoms, which the learned potential PET-OMat relaxes first. It has 6×6×6 k-points, or 3×3×3 where a solute off centre leaves too little symmetry, which moved three solutes' volumes by 0.3 to 0.8 Å³. Solutes from Ti to Co, Nb to Ru and Ta to Os are given a starting spin. If PET-OMat finds that a rattle lowers any stack with the solute, all four start from its rattled minima. Those stacks, and the ones with spin in Ag or Au, have 11×11×4 k-points, or 13×13×5 in Cu.", "check_against_measurements": {"summary": "Six pure metals' faults were compared with the medians of electron microscopy's values (among them Cockayne 1971, Stobbs 1971, Jenkins 1972, Carter 1977, Mills 1989 and Balk 2001), and the ratio between two of them was about 30% off. Five solutes' slopes were 1.6 mJ/m² off for each at.%, against 2.7 for predicting no change: Sn in Ag (Ruff 1967), and in Cu, where ours were all steeper, Al (Carter 1977 and others), Mn (Phil. Mag. A 56, 161, 1987), Zn (Howie 1961) and Ge (J. Phys. Soc. Japan 18 Suppl. II, 118, 1963), the last two being single alloys of 8 to 10 at.% that we set against other studies' pure Cu. A sixth, Mg in Al (Kritzinger 1967), whose measured change is within its own error, was missed by 36. Those slopes took the pure metal as the zero. After tests in thicker stacks the third layer replaced it, and the same five are then 0.95 mJ/m² off, which is no fresh test. Differences between solutes were tested only within Cu, while nothing checks a solute in Au or the added volume.", "properties": {"slope of the stacking-fault energy": {"bar": "missed, with an error of 1.6 mJ/m² on five solutes in Cu and Ag, which is just at the bar and beats the 2.7 of predicting no change, though counting an imprecise measurement in Al would make both about 15, and the slope's zero has since been changed", "least_change_taken_as_resolved": "2.4 mJ/m² per at.%"}}}, "limits": "All is at 0 K. The solute takes the place of a metal atom and lies at random, so it doesn't gather at the fault, and whether it would dissolve or precipitate isn't tested. Each solute has six images of itself two bond lengths away in its layer, with their spins parallel. The third layer is the slope's zero, which leaves out whatever the solute does from afar, as by swelling the lattice. For six solutes in Cu, five of them picked since their third layer lay far from the pure metal's value, stacks of twelve layers gave slopes within 1.0 mJ/m² of these with their own farthest layer as the zero, and within 2.6 with the pure metal as the zero. All four slopes that were checked in Cu were 0.4 to 1.2 mJ/m² too negative, so the sign of a slope smaller than that is unsure. A solute with spin starts from one state in each cell, and no lower one is sought. In the DFT code, another start lowered the unrelaxed stack with the solute beside the fault by 0.04 to 0.06 eV for Ti in Ag, by 0.02 for V in Au, and by under 0.01 for six other pairs. There 0.01 eV is 0.4 mJ/m² in the slope, so the sign of Ti's in Ag is unsure.", "values": [{"property": "volume that one dissolved atom adds", "value": 5.849, "unit": "Å³"}, {"property": "stacking-fault energy of the pure metal", "value": 18.212, "unit": "mJ/m²"}, {"property": "slope of the stacking-fault energy", "value": -1.361, "unit": "mJ/m² per at.%"}], "report": "Ag is fcc here, with a = 4.105 Å and a bulk modulus of 102 GPa.\nIn the grain, Sn (in place of one Ag, 12 neighbours at 2.95 Å and the next at 4.12) changes the volume by +5.85 Å³, or +34% of one Ag atom's. The learned potential PET-OMat relaxed that cell, and r²SCAN's forces on it were too small to ask for a further step.\nAt 0 K, the intrinsic stacking fault of pure Ag costs 18.2 mJ/m². With Sn as a quarter of the first, second or third layer from the fault, it costs 8.2, 10.1 or 17.7. In so thin a stack the solute's images can shift all three alike, so the third is taken as the zero. A random solution has the first two's differences from it on both sides of the fault, so each at.% changes the fault's energy by -1.36 mJ/m².", "cells": [{"cell": "clean grain", "dft_version": "0.2.0", "k_mesh": [6, 6, 6], "energy_eV": -821225.5032094361, "stress_GPa": [[0.0319, -0.0, 0.0], [-0.0, 0.0319, -0.0], [0.0, -0.0, 0.0319]], "total_site_moment_bohr_magnetons": 0.0, "start_made_by": "the ideal lattice", "start_angstrom": {"symbols": ["Ag", "Ag", "Ag", "Ag", "Ag", "Ag", "Ag", "Ag", "Ag", "Ag", "Ag", "Ag", "Ag", "Ag", "Ag", "Ag", "Ag", "Ag", "Ag", "Ag", "Ag", "Ag", "Ag", "Ag", "Ag", "Ag", "Ag", "Ag", "Ag", "Ag", "Ag", "Ag", "Ag", "Ag", "Ag", "Ag", "Ag", "Ag", "Ag", "Ag", "Ag", "Ag", "Ag", "Ag", "Ag", "Ag", "Ag", "Ag", "Ag", "Ag", "Ag", "Ag", "Ag", "Ag", "Ag", "Ag", "Ag", "Ag", "Ag", "Ag", "Ag", "Ag", "Ag", "Ag", "Ag", "Ag", "Ag", "Ag", "Ag", "Ag", "Ag", "Ag", "Ag", "Ag", "Ag", "Ag", "Ag", "Ag", "Ag", "Ag", "Ag", "Ag", "Ag", "Ag", "Ag", "Ag", "Ag", "Ag", "Ag", "Ag", "Ag", "Ag", "Ag", "Ag", "Ag", "Ag", "Ag", "Ag", "Ag", "Ag", "Ag", "Ag", "Ag", "Ag", "Ag", "Ag", "Ag", "Ag"], "cell": [[12.3144, 0.0, 0.0], [0.0, 12.3144, 0.0], [0.0, 0.0, 12.3144]], "positions": [[0.0, 0.0, 0.0], [0.0, 2.0524, 2.0524], [2.0524, 0.0, 2.0524], [2.0524, 2.0524, 0.0], [0.0, 0.0, 4.1048], [0.0, 2.0524, 6.1572], [2.0524, 0.0, 6.1572], [2.0524, 2.0524, 4.1048], [0.0, 0.0, 8.2096], [0.0, 2.0524, 10.262], [2.0524, 0.0, 10.262], [2.0524, 2.0524, 8.2096], [0.0, 4.1048, 0.0], [0.0, 6.1572, 2.0524], [2.0524, 4.1048, 2.0524], [2.0524, 6.1572, 0.0], [0.0, 4.1048, 4.1048], [0.0, 6.1572, 6.1572], [2.0524, 4.1048, 6.1572], [2.0524, 6.1572, 4.1048], [0.0, 4.1048, 8.2096], [0.0, 6.1572, 10.262], [2.0524, 4.1048, 10.262], [2.0524, 6.1572, 8.2096], [0.0, 8.2096, 0.0], [0.0, 10.262, 2.0524], [2.0524, 8.2096, 2.0524], [2.0524, 10.262, 0.0], [0.0, 8.2096, 4.1048], [0.0, 10.262, 6.1572], [2.0524, 8.2096, 6.1572], [2.0524, 10.262, 4.1048], [0.0, 8.2096, 8.2096], [0.0, 10.262, 10.262], [2.0524, 8.2096, 10.262], [2.0524, 10.262, 8.2096], [4.1048, 0.0, 0.0], [4.1048, 2.0524, 2.0524], [6.1572, 0.0, 2.0524], [6.1572, 2.0524, 0.0], [4.1048, 0.0, 4.1048], [4.1048, 2.0524, 6.1572], [6.1572, 0.0, 6.1572], [6.1572, 2.0524, 4.1048], [4.1048, 0.0, 8.2096], [4.1048, 2.0524, 10.262], [6.1572, 0.0, 10.262], [6.1572, 2.0524, 8.2096], [4.1048, 4.1048, 0.0], [4.1048, 6.1572, 2.0524], [6.1572, 4.1048, 2.0524], [6.1572, 6.1572, 0.0], [4.1048, 4.1048, 4.1048], [4.1048, 6.1572, 6.1572], [6.1572, 4.1048, 6.1572], [6.1572, 6.1572, 4.1048], [4.1048, 4.1048, 8.2096], [4.1048, 6.1572, 10.262], [6.1572, 4.1048, 10.262], [6.1572, 6.1572, 8.2096], [4.1048, 8.2096, 0.0], [4.1048, 10.262, 2.0524], [6.1572, 8.2096, 2.0524], [6.1572, 10.262, 0.0], [4.1048, 8.2096, 4.1048], [4.1048, 10.262, 6.1572], [6.1572, 8.2096, 6.1572], [6.1572, 10.262, 4.1048], [4.1048, 8.2096, 8.2096], [4.1048, 10.262, 10.262], [6.1572, 8.2096, 10.262], [6.1572, 10.262, 8.2096], [8.2096, 0.0, 0.0], [8.2096, 2.0524, 2.0524], [10.262, 0.0, 2.0524], [10.262, 2.0524, 0.0], [8.2096, 0.0, 4.1048], [8.2096, 2.0524, 6.1572], [10.262, 0.0, 6.1572], [10.262, 2.0524, 4.1048], [8.2096, 0.0, 8.2096], [8.2096, 2.0524, 10.262], [10.262, 0.0, 10.262], [10.262, 2.0524, 8.2096], [8.2096, 4.1048, 0.0], [8.2096, 6.1572, 2.0524], [10.262, 4.1048, 2.0524], [10.262, 6.1572, 0.0], [8.2096, 4.1048, 4.1048], [8.2096, 6.1572, 6.1572], [10.262, 4.1048, 6.1572], [10.262, 6.1572, 4.1048], [8.2096, 4.1048, 8.2096], [8.2096, 6.1572, 10.262], [10.262, 4.1048, 10.262], [10.262, 6.1572, 8.2096], [8.2096, 8.2096, 0.0], [8.2096, 10.262, 2.0524], [10.262, 8.2096, 2.0524], [10.262, 10.262, 0.0], [8.2096, 8.2096, 4.1048], [8.2096, 10.262, 6.1572], [10.262, 8.2096, 6.1572], [10.262, 10.262, 4.1048], [8.2096, 8.2096, 8.2096], [8.2096, 10.262, 10.262], [10.262, 8.2096, 10.262], [10.262, 10.262, 8.2096]]}, "relaxed_by_dft_angstrom": {"symbols": ["Ag", "Ag", "Ag", "Ag", "Ag", "Ag", "Ag", "Ag", "Ag", "Ag", "Ag", "Ag", "Ag", "Ag", "Ag", "Ag", "Ag", "Ag", "Ag", "Ag", "Ag", "Ag", "Ag", "Ag", "Ag", "Ag", "Ag", "Ag", "Ag", "Ag", "Ag", "Ag", "Ag", "Ag", "Ag", "Ag", "Ag", "Ag", "Ag", "Ag", "Ag", "Ag", "Ag", "Ag", "Ag", "Ag", "Ag", "Ag", "Ag", "Ag", "Ag", "Ag", "Ag", "Ag", "Ag", "Ag", "Ag", "Ag", "Ag", "Ag", "Ag", "Ag", "Ag", "Ag", "Ag", "Ag", "Ag", "Ag", "Ag", "Ag", "Ag", "Ag", "Ag", "Ag", "Ag", "Ag", "Ag", "Ag", "Ag", "Ag", "Ag", "Ag", "Ag", "Ag", "Ag", "Ag", "Ag", "Ag", "Ag", "Ag", "Ag", "Ag", "Ag", "Ag", "Ag", "Ag", "Ag", "Ag", "Ag", "Ag", "Ag", "Ag", "Ag", "Ag", "Ag", "Ag", "Ag", "Ag"], "cell": [[12.3144, 0.0, 0.0], [0.0, 12.3144, 0.0], [0.0, 0.0, 12.3144]], "positions": [[0.0, 0.0, 0.0], [0.0, 2.0524, 2.0524], [2.0524, 0.0, 2.0524], [2.0524, 2.0524, 0.0], [0.0, 0.0, 4.1048], [0.0, 2.0524, 6.1572], [2.0524, 0.0, 6.1572], [2.0524, 2.0524, 4.1048], [0.0, 0.0, 8.2096], [0.0, 2.0524, 10.262], [2.0524, 0.0, 10.262], [2.0524, 2.0524, 8.2096], [0.0, 4.1048, 0.0], [0.0, 6.1572, 2.0524], [2.0524, 4.1048, 2.0524], [2.0524, 6.1572, 0.0], [0.0, 4.1048, 4.1048], [0.0, 6.1572, 6.1572], [2.0524, 4.1048, 6.1572], [2.0524, 6.1572, 4.1048], [0.0, 4.1048, 8.2096], [0.0, 6.1572, 10.262], [2.0524, 4.1048, 10.262], [2.0524, 6.1572, 8.2096], [0.0, 8.2096, 0.0], [0.0, 10.262, 2.0524], [2.0524, 8.2096, 2.0524], [2.0524, 10.262, 0.0], [0.0, 8.2096, 4.1048], [0.0, 10.262, 6.1572], [2.0524, 8.2096, 6.1572], [2.0524, 10.262, 4.1048], [0.0, 8.2096, 8.2096], [0.0, 10.262, 10.262], [2.0524, 8.2096, 10.262], [2.0524, 10.262, 8.2096], [4.1048, 0.0, 0.0], [4.1048, 2.0524, 2.0524], [6.1572, 0.0, 2.0524], [6.1572, 2.0524, 0.0], [4.1048, 0.0, 4.1048], [4.1048, 2.0524, 6.1572], [6.1572, 0.0, 6.1572], [6.1572, 2.0524, 4.1048], [4.1048, 0.0, 8.2096], [4.1048, 2.0524, 10.262], [6.1572, 0.0, 10.262], [6.1572, 2.0524, 8.2096], [4.1048, 4.1048, 0.0], [4.1048, 6.1572, 2.0524], [6.1572, 4.1048, 2.0524], [6.1572, 6.1572, 0.0], [4.1048, 4.1048, 4.1048], [4.1048, 6.1572, 6.1572], [6.1572, 4.1048, 6.1572], [6.1572, 6.1572, 4.1048], [4.1048, 4.1048, 8.2096], [4.1048, 6.1572, 10.262], [6.1572, 4.1048, 10.262], [6.1572, 6.1572, 8.2096], [4.1048, 8.2096, 0.0], [4.1048, 10.262, 2.0524], [6.1572, 8.2096, 2.0524], [6.1572, 10.262, 0.0], [4.1048, 8.2096, 4.1048], [4.1048, 10.262, 6.1572], [6.1572, 8.2096, 6.1572], [6.1572, 10.262, 4.1048], [4.1048, 8.2096, 8.2096], [4.1048, 10.262, 10.262], [6.1572, 8.2096, 10.262], [6.1572, 10.262, 8.2096], [8.2096, 0.0, 0.0], [8.2096, 2.0524, 2.0524], [10.262, 0.0, 2.0524], [10.262, 2.0524, 0.0], [8.2096, 0.0, 4.1048], [8.2096, 2.0524, 6.1572], [10.262, 0.0, 6.1572], [10.262, 2.0524, 4.1048], [8.2096, 0.0, 8.2096], [8.2096, 2.0524, 10.262], [10.262, 0.0, 10.262], [10.262, 2.0524, 8.2096], [8.2096, 4.1048, 0.0], [8.2096, 6.1572, 2.0524], [10.262, 4.1048, 2.0524], [10.262, 6.1572, 0.0], [8.2096, 4.1048, 4.1048], [8.2096, 6.1572, 6.1572], [10.262, 4.1048, 6.1572], [10.262, 6.1572, 4.1048], [8.2096, 4.1048, 8.2096], [8.2096, 6.1572, 10.262], [10.262, 4.1048, 10.262], [10.262, 6.1572, 8.2096], [8.2096, 8.2096, 0.0], [8.2096, 10.262, 2.0524], [10.262, 8.2096, 2.0524], [10.262, 10.262, 0.0], [8.2096, 8.2096, 4.1048], [8.2096, 10.262, 6.1572], [10.262, 8.2096, 6.1572], [10.262, 10.262, 4.1048], [8.2096, 8.2096, 8.2096], [8.2096, 10.262, 10.262], [10.262, 8.2096, 10.262], [10.262, 10.262, 8.2096]]}}, {"cell": "grain with one Sn", "site": "in place of one Ag, 12 neighbours at 2.95 Å and the next at 4.12", "energy_from_the_grain_eV": 0.0, "k_mesh": [6, 6, 6], "energy_eV": -819660.1039895291, "stress_GPa": [[-0.2882, -0.0, -0.0], [-0.0, -0.2882, -0.0], [-0.0, -0.0, -0.2882]], "total_site_moment_bohr_magnetons": 0.0, "start_made_by": "relaxation in the learned potential PET-OMat", "start_angstrom": {"symbols": ["Sn", "Ag", "Ag", "Ag", "Ag", "Ag", "Ag", "Ag", "Ag", "Ag", "Ag", "Ag", "Ag", "Ag", "Ag", "Ag", "Ag", "Ag", "Ag", "Ag", "Ag", "Ag", "Ag", "Ag", "Ag", "Ag", "Ag", "Ag", "Ag", "Ag", "Ag", "Ag", "Ag", "Ag", "Ag", "Ag", "Ag", "Ag", "Ag", "Ag", "Ag", "Ag", "Ag", "Ag", "Ag", "Ag", "Ag", "Ag", "Ag", "Ag", "Ag", "Ag", "Ag", "Ag", "Ag", "Ag", "Ag", "Ag", "Ag", "Ag", "Ag", "Ag", "Ag", "Ag", "Ag", "Ag", "Ag", "Ag", "Ag", "Ag", "Ag", "Ag", "Ag", "Ag", "Ag", "Ag", "Ag", "Ag", "Ag", "Ag", "Ag", "Ag", "Ag", "Ag", "Ag", "Ag", "Ag", "Ag", "Ag", "Ag", "Ag", "Ag", "Ag", "Ag", "Ag", "Ag", "Ag", "Ag", "Ag", "Ag", "Ag", "Ag", "Ag", "Ag", "Ag", "Ag", "Ag", "Ag"], "cell": [[12.3144, 0.0, 0.0], [0.0, 12.3144, 0.0], [0.0, 0.0, 12.3144]], "positions": [[0.001141, 0.002503, 0.005775], [0.001141, 2.085162, 2.088434], [2.0838, 0.002503, 2.088434], [2.0838, 2.085162, 0.005775], [0.001141, 0.002503, 4.126192], [0.001141, 2.059033, 6.162975], [2.057672, 0.002503, 6.162975], [2.059106, 2.060468, 4.119093], [0.001141, 0.002503, 8.199758], [0.001141, 2.085162, 10.237516], [2.0838, 0.002503, 10.237516], [2.059106, 2.060468, 8.206857], [0.001141, 4.12292, 0.005775], [0.001141, 6.159703, 2.062305], [2.059106, 4.115821, 2.06374], [2.057672, 6.159703, 0.005775], [0.001141, 4.113777, 4.117049], [0.001141, 6.159703, 6.162975], [2.055811, 4.110259, 6.162975], [2.055811, 6.159703, 4.113531], [0.001141, 4.113777, 8.208901], [0.001141, 6.159703, 10.263645], [2.059106, 4.115821, 10.26221], [2.055811, 6.159703, 8.212419], [0.001141, 8.196486, 0.005775], [0.001141, 10.234244, 2.088434], [2.059106, 8.203585, 2.06374], [2.0838, 10.234244, 0.005775], [0.001141, 8.205629, 4.117049], [0.001141, 10.260373, 6.162975], [2.055811, 8.209147, 6.162975], [2.059106, 10.258938, 4.119093], [0.001141, 8.205629, 8.208901], [0.001141, 10.234244, 10.237516], [2.059106, 8.203585, 10.26221], [2.059106, 10.258938, 8.206857], [4.121558, 0.002503, 0.005775], [4.114459, 2.060468, 2.06374], [6.158341, 0.002503, 2.062305], [6.158341, 2.059033, 0.005775], [4.112415, 0.002503, 4.117049], [4.108898, 2.057172, 6.162975], [6.158341, 0.002503, 6.162975], [6.158341, 2.057172, 4.113531], [4.112415, 0.002503, 8.208901], [4.114459, 2.060468, 10.26221], [6.158341, 0.002503, 10.263645], [6.158341, 2.057172, 8.212419], [4.112415, 4.113777, 0.005775], [4.108898, 6.159703, 2.060444], [6.158341, 4.110259, 2.060444], [6.158341, 6.159703, 0.005775], [4.108808, 4.11017, 4.113442], [4.107459, 6.159703, 6.162975], [6.158341, 4.108821, 6.162975], [6.158341, 6.159703, 4.112093], [4.108808, 4.11017, 8.212509], [4.108898, 6.159703, 10.265506], [6.158341, 4.110259, 10.265506], [6.158341, 6.159703, 8.213857], [4.112415, 8.205629, 0.005775], [4.114459, 10.258938, 2.06374], [6.158341, 8.209147, 2.060444], [6.158341, 10.260373, 0.005775], [4.108808, 8.209237, 4.113442], [4.108898, 10.262234, 6.162975], [6.158341, 8.210585, 6.162975], [6.158341, 10.262234, 4.113531], [4.108808, 8.209237, 8.212509], [4.114459, 10.258938, 10.26221], [6.158341, 8.209147, 10.265506], [6.158341, 10.262234, 8.212419], [8.195125, 0.002503, 0.005775], [8.202224, 2.060468, 2.06374], [10.232883, 0.002503, 2.088434], [10.232883, 2.085162, 0.005775], [8.204268, 0.002503, 4.117049], [8.207785, 2.057172, 6.162975], [10.259011, 0.002503, 6.162975], [10.257576, 2.060468, 4.119093], [8.204268, 0.002503, 8.208901], [8.202224, 2.060468, 10.26221], [10.232883, 0.002503, 10.237516], [10.257576, 2.060468, 8.206857], [8.204268, 4.113777, 0.005775], [8.207785, 6.159703, 2.060444], [10.257576, 4.115821, 2.06374], [10.259011, 6.159703, 0.005775], [8.207875, 4.11017, 4.113442], [8.209224, 6.159703, 6.162975], [10.260872, 4.110259, 6.162975], [10.260872, 6.159703, 4.113531], [8.207875, 4.11017, 8.212509], [8.207785, 6.159703, 10.265506], [10.257576, 4.115821, 10.26221], [10.260872, 6.159703, 8.212419], [8.204268, 8.205629, 0.005775], [8.202224, 10.258938, 2.06374], [10.257576, 8.203585, 2.06374], [10.232883, 10.234244, 0.005775], [8.207875, 8.209237, 4.113442], [8.207785, 10.262234, 6.162975], [10.260872, 8.209147, 6.162975], [10.257576, 10.258938, 4.119093], [8.207875, 8.209237, 8.212509], [8.202224, 10.258938, 10.26221], [10.257576, 8.203585, 10.26221], [10.257576, 10.258938, 8.206857]]}, "relaxed_by_dft_angstrom": {"symbols": ["Sn", "Ag", "Ag", "Ag", "Ag", "Ag", "Ag", "Ag", "Ag", "Ag", "Ag", "Ag", "Ag", "Ag", "Ag", "Ag", "Ag", "Ag", "Ag", "Ag", "Ag", "Ag", "Ag", "Ag", "Ag", "Ag", "Ag", "Ag", "Ag", "Ag", "Ag", "Ag", "Ag", "Ag", "Ag", "Ag", "Ag", "Ag", "Ag", "Ag", "Ag", "Ag", "Ag", "Ag", "Ag", "Ag", "Ag", "Ag", "Ag", "Ag", "Ag", "Ag", "Ag", "Ag", "Ag", "Ag", "Ag", "Ag", "Ag", "Ag", "Ag", "Ag", "Ag", "Ag", "Ag", "Ag", "Ag", "Ag", "Ag", "Ag", "Ag", "Ag", "Ag", "Ag", "Ag", "Ag", "Ag", "Ag", "Ag", "Ag", "Ag", "Ag", "Ag", "Ag", "Ag", "Ag", "Ag", "Ag", "Ag", "Ag", "Ag", "Ag", "Ag", "Ag", "Ag", "Ag", "Ag", "Ag", "Ag", "Ag", "Ag", "Ag", "Ag", "Ag", "Ag", "Ag", "Ag", "Ag"], "cell": [[12.3144, 0.0, 0.0], [0.0, 12.3144, 0.0], [0.0, 0.0, 12.3144]], "positions": [[0.001141, 0.002503, 0.005775], [0.001141, 2.085162, 2.088434], [2.0838, 0.002503, 2.088434], [2.0838, 2.085162, 0.005775], [0.001141, 0.002503, 4.126192], [0.001141, 2.059033, 6.162975], [2.057671, 0.002503, 6.162975], [2.059106, 2.060468, 4.119093], [0.001141, 0.002503, 8.199758], [0.001141, 2.085162, 10.237516], [2.0838, 0.002503, 10.237516], [2.059106, 2.060468, 8.206857], [0.001141, 4.12292, 0.005775], [0.001141, 6.159703, 2.062305], [2.059106, 4.115821, 2.06374], [2.057671, 6.159703, 0.005775], [0.001141, 4.113777, 4.117049], [0.001141, 6.159703, 6.162975], [2.05581, 4.110259, 6.162975], [2.05581, 6.159703, 4.113531], [0.001141, 4.113777, 8.208901], [0.001141, 6.159703, 10.263645], [2.059106, 4.115821, 10.26221], [2.05581, 6.159703, 8.212419], [0.001141, 8.196486, 0.005775], [0.001141, 10.234244, 2.088434], [2.059106, 8.203585, 2.06374], [2.0838, 10.234244, 0.005775], [0.001141, 8.205629, 4.117049], [0.001141, 10.260373, 6.162975], [2.05581, 8.209147, 6.162975], [2.059106, 10.258938, 4.119093], [0.001141, 8.205629, 8.208901], [0.001141, 10.234244, 10.237516], [2.059106, 8.203585, 10.26221], [2.059106, 10.258938, 8.206857], [4.121558, 0.002503, 0.005775], [4.114459, 2.060468, 2.06374], [6.158341, 0.002503, 2.062305], [6.158341, 2.059033, 0.005775], [4.112415, 0.002503, 4.117049], [4.108897, 2.057172, 6.162975], [6.158341, 0.002503, 6.162975], [6.158341, 2.057172, 4.113531], [4.112415, 0.002503, 8.208901], [4.114459, 2.060468, 10.26221], [6.158341, 0.002503, 10.263645], [6.158341, 2.057172, 8.212419], [4.112415, 4.113777, 0.005775], [4.108897, 6.159703, 2.060444], [6.158341, 4.110259, 2.060444], [6.158341, 6.159703, 0.005775], [4.108808, 4.11017, 4.113442], [4.107459, 6.159703, 6.162975], [6.158341, 4.108821, 6.162975], [6.158341, 6.159703, 4.112093], [4.108808, 4.11017, 8.212509], [4.108897, 6.159703, 10.265506], [6.158341, 4.110259, 10.265506], [6.158341, 6.159703, 8.213857], [4.112415, 8.205629, 0.005775], [4.114459, 10.258938, 2.06374], [6.158341, 8.209147, 2.060444], [6.158341, 10.260373, 0.005775], [4.108808, 8.209237, 4.113442], [4.108897, 10.262234, 6.162975], [6.158341, 8.210585, 6.162975], [6.158341, 10.262234, 4.113531], [4.108808, 8.209237, 8.212509], [4.114459, 10.258938, 10.26221], [6.158341, 8.209147, 10.265506], [6.158341, 10.262234, 8.212419], [8.195124, 0.002503, 0.005775], [8.202223, 2.060468, 2.06374], [10.232882, 0.002503, 2.088434], [10.232882, 2.085162, 0.005775], [8.204267, 0.002503, 4.117049], [8.207785, 2.057172, 6.162975], [10.259011, 0.002503, 6.162975], [10.257576, 2.060468, 4.119093], [8.204267, 0.002503, 8.208901], [8.202223, 2.060468, 10.26221], [10.232882, 0.002503, 10.237516], [10.257576, 2.060468, 8.206857], [8.204267, 4.113777, 0.005775], [8.207785, 6.159703, 2.060444], [10.257576, 4.115821, 2.06374], [10.259011, 6.159703, 0.005775], [8.207875, 4.11017, 4.113442], [8.209223, 6.159703, 6.162975], [10.260872, 4.110259, 6.162975], [10.260872, 6.159703, 4.113531], [8.207875, 4.11017, 8.212509], [8.207785, 6.159703, 10.265506], [10.257576, 4.115821, 10.26221], [10.260872, 6.159703, 8.212419], [8.204267, 8.205629, 0.005775], [8.202223, 10.258938, 2.06374], [10.257576, 8.203585, 2.06374], [10.232882, 10.234244, 0.005775], [8.207875, 8.209237, 4.113442], [8.207785, 10.262234, 6.162975], [10.260872, 8.209147, 6.162975], [10.257576, 10.258938, 4.119093], [8.207875, 8.209237, 8.212509], [8.202223, 10.258938, 10.26221], [10.257576, 8.203585, 10.26221], [10.257576, 10.258938, 8.206857]]}}, {"cell": "close-packed stack, pure, with no fault", "dft_version": "0.2.0", "k_mesh": [15, 15, 5], "energy_eV": -182494.56517566176, "stress_GPa": [[0.1023, 0.0, 0.0], [0.0, 0.1023, 0.0], [0.0, 0.0, -0.0302]], "total_site_moment_bohr_magnetons": 0.0, "start_made_by": "the ideal lattice", "start_angstrom": {"symbols": ["Ag", "Ag", "Ag", "Ag", "Ag", "Ag", "Ag", "Ag", "Ag", "Ag", "Ag", "Ag", "Ag", "Ag", "Ag", "Ag", "Ag", "Ag", "Ag", "Ag", "Ag", "Ag", "Ag", "Ag"], "cell": [[5.805347, -0.0, 0.0], [2.902673, 5.027578, 0.0], [0.0, 0.0, 14.220137]], "positions": [[0.0, 0.0, 0.0], [1.451337, 2.513789, 0.0], [2.902673, -0.0, 0.0], [4.35401, 2.513789, 0.0], [1.451337, 0.83793, 2.370023], [2.902673, 3.351718, 2.370023], [4.35401, 0.83793, 2.370023], [5.805347, 3.351718, 2.370023], [2.902673, 1.675859, 4.740046], [4.35401, 4.189648, 4.740046], [5.805347, 1.675859, 4.740046], [7.256683, 4.189648, 4.740046], [4.35401, 2.513789, 7.110069], [2.902673, 0.0, 7.110069], [1.451337, 2.513789, 7.110069], [-0.0, 0.0, 7.110069], [5.805347, 3.351718, 9.480091], [4.35401, 0.83793, 9.480091], [2.902673, 3.351718, 9.480091], [1.451337, 0.83793, 9.480091], [7.256683, 4.189648, 11.850114], [5.805347, 1.675859, 11.850114], [4.35401, 4.189648, 11.850114], [2.902673, 1.675859, 11.850114]]}, "relaxed_by_dft_angstrom": {"symbols": ["Ag", "Ag", "Ag", "Ag", "Ag", "Ag", "Ag", "Ag", "Ag", "Ag", "Ag", "Ag", "Ag", "Ag", "Ag", "Ag", "Ag", "Ag", "Ag", "Ag", "Ag", "Ag", "Ag", "Ag"], "cell": [[5.805347, 0.0, 0.0], [2.902673, 5.027578, 0.0], [0.0, 0.0, 14.220137]], "positions": [[-0.0, -0.0, 0.0], [1.451336, 2.513789, 0.0], [2.902674, -0.0, 0.0], [4.35401, 2.513789, 0.0], [1.451337, 0.837929, 2.370023], [2.902673, 3.351718, 2.370023], [4.35401, 0.837929, 2.370023], [5.805347, 3.351718, 2.370023], [2.902673, 1.675859, 4.740046], [4.35401, 4.189648, 4.740046], [5.805347, 1.675859, 4.740046], [7.256683, 4.189648, 4.740046], [4.35401, 2.513789, 7.110069], [2.902674, -0.0, 7.110069], [1.451336, 2.513789, 7.110069], [-0.0, -0.0, 7.110069], [5.805347, 3.351718, 9.480091], [4.35401, 0.837929, 9.480091], [2.902673, 3.351718, 9.480091], [1.451337, 0.837929, 9.480091], [7.256683, 4.189648, 11.850114], [5.805347, 1.675859, 11.850114], [4.35401, 4.189648, 11.850114], [2.902673, 1.675859, 11.850114]]}}, {"cell": "close-packed stack, pure, with a fault", "dft_version": "0.2.0", "k_mesh": [15, 15, 5], "energy_eV": -182494.53199913597, "stress_GPa": [[0.1084, -0.0008, 0.0215], [-0.0008, 0.1075, -0.0124], [0.0215, -0.0124, -0.2204]], "total_site_moment_bohr_magnetons": 0.0, "start_made_by": "the ideal lattice", "start_angstrom": {"symbols": ["Ag", "Ag", "Ag", "Ag", "Ag", "Ag", "Ag", "Ag", "Ag", "Ag", "Ag", "Ag", "Ag", "Ag", "Ag", "Ag", "Ag", "Ag", "Ag", "Ag", "Ag", "Ag", "Ag", "Ag"], "cell": [[5.805347, -0.0, 0.0], [2.902673, 5.027578, 0.0], [-1.451337, 0.83793, 14.220137]], "positions": [[0.0, 0.0, 0.0], [1.451337, 2.513789, 0.0], [2.902673, -0.0, 0.0], [4.35401, 2.513789, 0.0], [1.451337, 0.83793, 2.370023], [2.902673, 3.351718, 2.370023], [4.35401, 0.83793, 2.370023], [5.805347, 3.351718, 2.370023], [2.902673, 1.675859, 4.740046], [4.35401, 4.189648, 4.740046], [5.805347, 1.675859, 4.740046], [7.256683, 4.189648, 4.740046], [4.35401, 2.513789, 7.110069], [5.805347, 5.027578, 7.110069], [1.451337, 2.513789, 7.110069], [2.902673, 5.027578, 7.110069], [5.805347, 3.351718, 9.480091], [4.35401, 0.83793, 9.480091], [2.902673, 3.351718, 9.480091], [1.451337, 0.83793, 9.480091], [1.451337, 4.189648, 11.850114], [0.0, 1.675859, 11.850114], [4.35401, 4.189648, 11.850114], [2.902673, 1.675859, 11.850114]]}, "relaxed_by_dft_angstrom": {"symbols": ["Ag", "Ag", "Ag", "Ag", "Ag", "Ag", "Ag", "Ag", "Ag", "Ag", "Ag", "Ag", "Ag", "Ag", "Ag", "Ag", "Ag", "Ag", "Ag", "Ag", "Ag", "Ag", "Ag", "Ag"], "cell": [[5.805347, 0.0, 0.0], [2.902673, 5.027578, 0.0], [-1.451337, 0.83793, 14.220137]], "positions": [[-0.00011, 6.3e-05, 0.003446], [1.451227, 2.513852, 0.003446], [2.902564, 6.3e-05, 0.003446], [4.3539, 2.513852, 0.003446], [1.451288, 0.837958, 2.375123], [2.902624, 3.351747, 2.375123], [4.353961, 0.837958, 2.375123], [5.805298, 3.351747, 2.375123], [2.902654, 1.67587, 4.741737], [4.353991, 4.189659, 4.741737], [5.805328, 1.67587, 4.741737], [7.256664, 4.189659, 4.741737], [4.354029, 2.513778, 7.108378], [5.805366, 5.027567, 7.108378], [1.451356, 2.513778, 7.108378], [2.902692, 5.027567, 7.108378], [5.805396, 3.35169, 9.474992], [4.354059, 0.837901, 9.474992], [2.902722, 3.35169, 9.474992], [1.451386, 0.837901, 9.474992], [1.451446, 4.189585, 11.846668], [0.00011, 1.675796, 11.846668], [4.35412, 4.189585, 11.846668], [2.902783, 1.675796, 11.846668]]}}, {"cell": "close-packed stack, one Sn, with no fault", "k_mesh": [15, 15, 5], "energy_eV": -180929.15270930476, "stress_GPa": [[0.1536, 0.0, -0.0], [0.0, 0.1536, -0.0], [-0.0, -0.0, -0.1112]], "total_site_moment_bohr_magnetons": 0.0, "start_made_by": "the ideal lattice", "start_angstrom": {"symbols": ["Sn", "Ag", "Ag", "Ag", "Ag", "Ag", "Ag", "Ag", "Ag", "Ag", "Ag", "Ag", "Ag", "Ag", "Ag", "Ag", "Ag", "Ag", "Ag", "Ag", "Ag", "Ag", "Ag", "Ag"], "cell": [[5.832217, -0.0, -0.0], [2.916108, 5.050848, -0.0], [0.0, -0.0, 14.285955]], "positions": [[0.0, 0.0, 0.0], [1.458054, 2.525424, -0.0], [2.916108, -0.0, -0.0], [4.374163, 2.525424, -0.0], [1.458054, 0.841808, 2.380993], [2.916108, 3.367232, 2.380993], [4.374163, 0.841808, 2.380993], [5.832217, 3.367232, 2.380993], [2.916108, 1.683616, 4.761985], [4.374163, 4.20904, 4.761985], [5.832217, 1.683616, 4.761985], [7.290271, 4.20904, 4.761985], [4.374163, 2.525424, 7.142978], [2.916108, -0.0, 7.142978], [1.458054, 2.525424, 7.142978], [-0.0, -0.0, 7.142978], [5.832217, 3.367232, 9.52397], [4.374163, 0.841808, 9.52397], [2.916108, 3.367232, 9.52397], [1.458054, 0.841808, 9.52397], [7.290271, 4.20904, 11.904963], [5.832217, 1.683616, 11.904963], [4.374163, 4.20904, 11.904963], [2.916108, 1.683616, 11.904963]]}, "relaxed_by_dft_angstrom": {"symbols": ["Sn", "Ag", "Ag", "Ag", "Ag", "Ag", "Ag", "Ag", "Ag", "Ag", "Ag", "Ag", "Ag", "Ag", "Ag", "Ag", "Ag", "Ag", "Ag", "Ag", "Ag", "Ag", "Ag", "Ag"], "cell": [[5.832217, 0.0, 0.0], [2.916108, 5.050848, 0.0], [0.0, 0.0, 14.285955]], "positions": [[0.0, 0.0, 0.0], [1.458054, 2.525424, 0.0], [2.916109, 0.0, 0.0], [4.374163, 2.525424, 0.0], [1.470482, 0.848983, 2.426136], [2.916108, 3.352881, 2.426136], [4.361735, 0.848983, 2.426136], [5.832217, 3.367232, 2.418134], [2.916108, 1.683616, 4.78201], [4.373611, 4.209359, 4.781075], [5.832217, 1.682979, 4.781075], [7.290823, 4.209359, 4.781075], [4.374163, 2.525424, 7.142978], [2.916109, 0.0, 7.142978], [1.458054, 2.525424, 7.142978], [0.0, 0.0, 7.142978], [5.832217, 3.367232, 9.503946], [4.374714, 0.841489, 9.504881], [2.916108, 3.367869, 9.504881], [1.457503, 0.841489, 9.504881], [7.277843, 4.201865, 11.85982], [5.832217, 1.697967, 11.85982], [4.386591, 4.201865, 11.85982], [2.916108, 1.683616, 11.867821]]}}, {"cell": "close-packed stack, one Sn in layer 1 from a fault", "k_mesh": [15, 15, 5], "energy_eV": -180929.13757298945, "stress_GPa": [[0.1928, -0.006, -0.0008], [-0.006, 0.1858, 0.0004], [-0.0008, 0.0004, -0.1819]], "total_site_moment_bohr_magnetons": 0.0, "start_made_by": "the ideal lattice", "start_angstrom": {"symbols": ["Sn", "Ag", "Ag", "Ag", "Ag", "Ag", "Ag", "Ag", "Ag", "Ag", "Ag", "Ag", "Ag", "Ag", "Ag", "Ag", "Ag", "Ag", "Ag", "Ag", "Ag", "Ag", "Ag", "Ag"], "cell": [[5.832217, -0.0, -0.0], [2.916108, 5.050848, -0.0], [-1.458054, 0.841808, 14.285955]], "positions": [[0.0, 0.0, 0.0], [1.458054, 2.525424, -0.0], [2.916108, -0.0, -0.0], [4.374163, 2.525424, -0.0], [1.458054, 0.841808, 2.380993], [2.916108, 3.367232, 2.380993], [4.374163, 0.841808, 2.380993], [5.832217, 3.367232, 2.380993], [2.916108, 1.683616, 4.761985], [4.374163, 4.20904, 4.761985], [5.832217, 1.683616, 4.761985], [7.290271, 4.20904, 4.761985], [4.374163, 2.525424, 7.142978], [5.832217, 5.050848, 7.142978], [1.458054, 2.525424, 7.142978], [2.916108, 5.050848, 7.142978], [5.832217, 3.367232, 9.52397], [4.374163, 0.841808, 9.52397], [2.916108, 3.367232, 9.52397], [1.458054, 0.841808, 9.52397], [1.458054, 4.20904, 11.904963], [0.0, 1.683616, 11.904963], [4.374163, 4.20904, 11.904963], [2.916108, 1.683616, 11.904963]]}, "relaxed_by_dft_angstrom": {"symbols": ["Sn", "Ag", "Ag", "Ag", "Ag", "Ag", "Ag", "Ag", "Ag", "Ag", "Ag", "Ag", "Ag", "Ag", "Ag", "Ag", "Ag", "Ag", "Ag", "Ag", "Ag", "Ag", "Ag", "Ag"], "cell": [[5.832217, 0.0, 0.0], [2.916108, 5.050848, 0.0], [-1.458054, 0.841808, 14.285955]], "positions": [[-8.3e-05, 4.8e-05, 0.000403], [1.462557, 2.522824, 0.001282], [2.916131, 0.004934, 0.002824], [4.369901, 2.522937, 0.002824], [1.469927, 0.848204, 2.431282], [2.916506, 3.353752, 2.431282], [4.363828, 0.847775, 2.431511], [5.833197, 3.366666, 2.41132], [2.916556, 1.683358, 4.78382], [4.37509, 4.208504, 4.779758], [5.832387, 1.68391, 4.782185], [7.290102, 4.208746, 4.782185], [4.374194, 2.526158, 7.142342], [5.831596, 5.050454, 7.142342], [1.457873, 2.525528, 7.142372], [2.916659, 5.05053, 7.143055], [5.830576, 3.368179, 9.503373], [4.373815, 0.842009, 9.50009], [2.916912, 3.368153, 9.502694], [1.457658, 0.840652, 9.502694], [1.457598, 4.196968, 11.854802], [0.010227, 1.690047, 11.854802], [4.373302, 4.209537, 11.875406], [2.904525, 1.690304, 11.85491]]}}, {"cell": "close-packed stack, one Sn in layer 2 from a fault", "k_mesh": [15, 15, 5], "energy_eV": -180929.13418942736, "stress_GPa": [[0.1852, -0.0073, 0.0004], [-0.0073, 0.1767, -0.0002], [0.0004, -0.0002, -0.2346]], "total_site_moment_bohr_magnetons": 0.0, "start_made_by": "the ideal lattice", "start_angstrom": {"symbols": ["Ag", "Ag", "Ag", "Ag", "Sn", "Ag", "Ag", "Ag", "Ag", "Ag", "Ag", "Ag", "Ag", "Ag", "Ag", "Ag", "Ag", "Ag", "Ag", "Ag", "Ag", "Ag", "Ag", "Ag"], "cell": [[5.832217, -0.0, -0.0], [2.916108, 5.050848, -0.0], [-1.458054, 0.841808, 14.285955]], "positions": [[0.0, 0.0, 0.0], [1.458054, 2.525424, -0.0], [2.916108, -0.0, -0.0], [4.374163, 2.525424, -0.0], [1.458054, 0.841808, 2.380993], [2.916108, 3.367232, 2.380993], [4.374163, 0.841808, 2.380993], [5.832217, 3.367232, 2.380993], [2.916108, 1.683616, 4.761985], [4.374163, 4.20904, 4.761985], [5.832217, 1.683616, 4.761985], [7.290271, 4.20904, 4.761985], [4.374163, 2.525424, 7.142978], [5.832217, 5.050848, 7.142978], [1.458054, 2.525424, 7.142978], [2.916108, 5.050848, 7.142978], [5.832217, 3.367232, 9.52397], [4.374163, 0.841808, 9.52397], [2.916108, 3.367232, 9.52397], [1.458054, 0.841808, 9.52397], [1.458054, 4.20904, 11.904963], [0.0, 1.683616, 11.904963], [4.374163, 4.20904, 11.904963], [2.916108, 1.683616, 11.904963]]}, "relaxed_by_dft_angstrom": {"symbols": ["Ag", "Ag", "Ag", "Ag", "Sn", "Ag", "Ag", "Ag", "Ag", "Ag", "Ag", "Ag", "Ag", "Ag", "Ag", "Ag", "Ag", "Ag", "Ag", "Ag", "Ag", "Ag", "Ag", "Ag"], "cell": [[5.832217, 0.0, 0.0], [2.916108, 5.050848, 0.0], [-1.458054, 0.841808, 14.285955]], "positions": [[-0.012749, -0.007388, -0.041222], [1.458078, 2.540159, -0.041222], [2.928362, -0.007075, -0.041939], [4.374073, 2.525476, -0.035457], [1.458041, 0.841816, 2.382083], [2.916288, 3.367128, 2.384605], [4.374139, 0.841929, 2.384462], [5.8321, 3.367192, 2.384462], [2.92871, 1.690955, 4.80724], [4.374107, 4.194457, 4.80724], [5.820029, 1.690653, 4.807496], [7.290522, 4.208895, 4.800041], [4.374355, 2.525313, 7.16237], [5.831612, 5.051197, 7.159336], [1.458236, 2.524353, 7.160595], [2.917127, 5.051227, 7.160595], [5.832521, 3.367282, 9.519597], [4.374272, 0.841519, 9.519597], [2.915709, 3.367462, 9.521633], [1.457888, 0.841904, 9.52142], [1.45793, 4.209112, 11.884553], [-0.000147, 1.683701, 11.885887], [4.373951, 4.20918, 11.883093], [2.915881, 1.683729, 11.883093]]}}, {"cell": "close-packed stack, one Sn in layer 3 from a fault", "k_mesh": [15, 15, 5], "energy_eV": -180929.12024355854, "stress_GPa": [[0.1647, -0.0052, 0.0004], [-0.0052, 0.1587, -0.0002], [0.0004, -0.0002, -0.3014]], "total_site_moment_bohr_magnetons": 0.0, "start_made_by": "the ideal lattice", "start_angstrom": {"symbols": ["Ag", "Ag", "Ag", "Ag", "Ag", "Ag", "Ag", "Ag", "Sn", "Ag", "Ag", "Ag", "Ag", "Ag", "Ag", "Ag", "Ag", "Ag", "Ag", "Ag", "Ag", "Ag", "Ag", "Ag"], "cell": [[5.832217, -0.0, -0.0], [2.916108, 5.050848, -0.0], [-1.458054, 0.841808, 14.285955]], "positions": [[0.0, 0.0, 0.0], [1.458054, 2.525424, -0.0], [2.916108, -0.0, -0.0], [4.374163, 2.525424, -0.0], [1.458054, 0.841808, 2.380993], [2.916108, 3.367232, 2.380993], [4.374163, 0.841808, 2.380993], [5.832217, 3.367232, 2.380993], [2.916108, 1.683616, 4.761985], [4.374163, 4.20904, 4.761985], [5.832217, 1.683616, 4.761985], [7.290271, 4.20904, 4.761985], [4.374163, 2.525424, 7.142978], [5.832217, 5.050848, 7.142978], [1.458054, 2.525424, 7.142978], [2.916108, 5.050848, 7.142978], [5.832217, 3.367232, 9.52397], [4.374163, 0.841808, 9.52397], [2.916108, 3.367232, 9.52397], [1.458054, 0.841808, 9.52397], [1.458054, 4.20904, 11.904963], [0.0, 1.683616, 11.904963], [4.374163, 4.20904, 11.904963], [2.916108, 1.683616, 11.904963]]}, "relaxed_by_dft_angstrom": {"symbols": ["Ag", "Ag", "Ag", "Ag", "Ag", "Ag", "Ag", "Ag", "Sn", "Ag", "Ag", "Ag", "Ag", "Ag", "Ag", "Ag", "Ag", "Ag", "Ag", "Ag", "Ag", "Ag", "Ag", "Ag"], "cell": [[5.832217, 0.0, 0.0], [2.916108, 5.050848, 0.0], [-1.458054, 0.841808, 14.285955]], "positions": [[-0.000255, 0.000147, -0.017882], [1.45904, 2.524855, -0.016721], [2.916091, 0.001422, -0.014544], [4.372923, 2.524728, -0.014544], [1.445113, 0.834646, 2.34053], [2.91584, 3.382021, 2.34053], [4.386541, 0.834661, 2.341509], [5.832431, 3.367109, 2.34838], [2.91594, 1.683713, 4.763017], [4.374164, 4.209039, 4.762882], [5.832313, 1.683575, 4.763537], [7.290355, 4.208977, 4.763537], [4.387113, 2.532851, 7.185816], [5.83226, 5.035919, 7.185816], [1.445967, 2.532402, 7.186763], [2.916701, 5.050506, 7.178525], [5.83212, 3.367288, 9.540874], [4.373447, 0.842221, 9.535911], [2.916512, 3.366201, 9.538905], [1.459149, 0.841974, 9.538905], [1.45806, 4.210303, 11.899921], [-0.001091, 1.682979, 11.899921], [4.373526, 4.209407, 11.904953], [2.916774, 1.683232, 11.903015]]}}], "run_times": ["r²SCAN equation of state in the DFT code (1 atoms): 14 s on 16 vCPUs (Intel Xeon).", "vibrations with the learned potential PET-OMat (108 atoms): 63 s on 16 vCPUs (Intel Xeon).", "search for sites, and vibrations, with the learned potential PET-OMat (108 atoms): 82 s on 16 vCPUs (AMD EPYC).", "r²SCAN relaxation, 4 runs (24 to 108 atoms): 33 to 563 s each on 16 vCPUs (AMD EPYC, Intel Xeon).", "r²SCAN relaxation, 4 runs (24 atoms): 87 to 421 s each on 60 vCPUs (AMD EPYC).", "search for states of lower symmetry with the learned potential PET-OMat (24 atoms): 18 s on 16 vCPUs (AMD EPYC)."]}